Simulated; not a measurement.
{"formula": "MnAlGe", "space_group": "P4/nmm", "property": "lattice thermal conductivity", "of": {"temperature_K": 300}, "method": {"name": "the phonons' Boltzmann equation with three-phonon, four-phonon and isotope scattering but none by electrons or spins, and wave-like tunnelling between branches, on forces from r²SCAN", "program": "The DFT code, phono3py 4.13 and FourPhonon 1.3, with our own scripts for the force constants", "known_error": "In our test on six metals, against the lattice's part in published calculations that have the electrons' scattering, three came within 15% and three were about 2 to 4 times too high, and four carbides and nitrides that we checked for their high values were 4 to 9 times too high."}, "notes": ["The crystal is taken as perfectly ordered, and any mixing of its elements on one kind of site, as in a solid solution, would usually lower the conductivity, and greatly if their masses differ widely.", "The conductivity is a mean over directions, for the perfect lattice as it is at 0 K, whether or not that survives to this temperature.", "The force constants were fitted to the forces in 108 randomly displaced supercells, without the long-range forces of Born charges, which need a gap.", "The forces are those of the ferromagnetic state that was calculated, at 0 K. Heat that the spins carry is left out, and so is their scattering of phonons. That scattering would lower the lattice's part, above all where the spins are disordered.", "In r²SCAN the crystal has no gap, or one of under 0.1 eV. Heat that electrons carry, which is most of a good metal's, is left out, and so is their scattering of phonons. In our test, InAs, InSb and black phosphorus, whose calculated gaps are under 0.1 eV, came within 13% of their measured conductivities. Cu, TiC and θ-TaN came within 15% of the lattice's part in published calculations that have that scattering, but W was 4 times as high. Al was about 2 to 3.5 times as high as published even without it. TiN, HfN, TaC and NbC, which were checked for their high values, were 4 to 9 times as high as published lattice parts.", "The strongest bonds set the cubic forces' share, which says little of a loosely held atom.", "The carriers' medians are weighted by the heat that each mode carries, and that of the free path needn't be the product of the other two. These medians follow whichever modes still carry the heat, so more scattering can raise them.", "Branches are counted from the lowest at each wavevector.", "The phonons' mesh has 2,025 wavevectors, and a listed mode's share of the heat is that of all its equivalent wavevectors together. The modes nearest Γ also stand for the longer waves that the mesh misses, so their shares, and those of the lowest frequencies, depend on the mesh.", "Tunnelling between branches is in the conductivity, and is left out of the shares of the heat and of the medians. Tunnelling isn't calculated again for any figure in grains, with one isotope or without four-phonon scattering.", "The grains' walls are taken to scatter every phonon.", "The heat capacity and the diffusivity too are the vibrations' alone.", "The supercells' electrons are smeared by 0.2 eV, which weakens any anomaly that comes from the Fermi surface.", "Wavevectors q are in the reciprocal axes of the conventional cell.", "The remaining notes are on the crystal's structure and ground state.", "r²SCAN can give a metal moments that are too large, or that the real one lacks, and can choose the wrong order."], "structure": {"origin_choice": 2, "cell": {"a": 3.859, "c": 5.981}, "sites": [["Mn", "2a", 0.75, 0.25, 0], ["Al", "2c", 0.25, 0.25, 0.2997], ["Ge", "2c", 0.25, 0.25, 0.7182]], "relaxed_in": "r²SCAN", "starting_structure": "a measured one from the Crystallography Open Database"}, "values": {"conductivity_W_per_m_K": 11, "conductivity_by_axis_W_per_m_K": {"a": 11, "b": 11, "c": 10}, "isotopically_pure_conductivity_W_per_m_K": 11, "conductivity_in_100_nm_grains_W_per_m_K": 6.7, "lattice_thermal_diffusivity_mm2_per_s": 4.3, "isochoric_heat_capacity_MJ_per_m3_K": 2.53, "heat_carriers": {"median_free_path_nm": 34, "median_speed_km_per_s": 3.2, "median_lifetime_ps": 10.0, "percent_of_heat_capacity_that_carries_half_the_heat": 1.3}, "frequency_below_which_heat_is_carried_cm-1": {"50%": 81, "90%": 209}, "percent_of_heat_by_frequency_cm-1": {"0 to 25": 9, "25 to 50": 20, "50 to 75": 18, "75 to 100": 14, "100 to 125": 10, "125 to 150": 9, "150 to 175": 4, "175 to 200": 4, "200 to 225": 4, "225 to 250": 5, "over 250": 3}, "percent_of_heat_by_branch": {"1": 28, "2": 21, "3": 27, "4": 3, "5": 3, "6": 2, "7 to 18": 16}, "modes_that_carry_the_most_heat": [{"branch": 3, "at": "q = (1/15, 0, 1/9)", "equivalent_wavevectors": 8, "frequency_cm-1": 50, "speed_km_per_s": 5.9, "lifetime_ps": 58, "percent_of_heat": 5.6}, {"branch": 1, "at": "q = (1/15, 0, 0)", "equivalent_wavevectors": 4, "frequency_cm-1": 20, "speed_km_per_s": 3.4, "lifetime_ps": 220, "percent_of_heat": 4.1}, {"branch": 3, "at": "q = (0, 0, 1/9)", "equivalent_wavevectors": 2, "frequency_cm-1": 41, "speed_km_per_s": 6.6, "lifetime_ps": 90, "percent_of_heat": 3.3}, {"branch": 3, "at": "q = (1/15, 0, 0)", "equivalent_wavevectors": 4, "frequency_cm-1": 31, "speed_km_per_s": 5.2, "lifetime_ps": 56, "percent_of_heat": 2.4}, {"branch": 1, "at": "q = (1/15, 0, 1/9)", "equivalent_wavevectors": 8, "frequency_cm-1": 31, "speed_km_per_s": 3.5, "lifetime_ps": 56, "percent_of_heat": 2.0}, {"branch": 2, "at": "q = (0, 0, 1/9)", "equivalent_wavevectors": 2, "frequency_cm-1": 22, "speed_km_per_s": 3.4, "lifetime_ps": 190, "percent_of_heat": 1.8}, {"branch": 1, "at": "q = (0, 0, 1/9)", "equivalent_wavevectors": 2, "frequency_cm-1": 22, "speed_km_per_s": 3.4, "lifetime_ps": 190, "percent_of_heat": 1.8}, {"branch": 1, "at": "q = (1/15, 1/15, 1/9)", "equivalent_wavevectors": 8, "frequency_cm-1": 33, "speed_km_per_s": 3.2, "lifetime_ps": 66, "percent_of_heat": 1.6}], "heat_capacity_weighted_anharmonic_linewidth_percent_of_frequency": 1.0, "cubic_forces_at_classical_thermal_displacements_percent_of_harmonic": 16, "four_phonon_percent_of_heat_carrying_phonons_scattering": 5, "tunnelling_percent_of_conductivity": 1}, "ground_state": {"method": "r²SCAN", "program": "dft", "energy_above_hull_meV_per_atom": 20, "magnetic_order": "ferromagnetic"}, "notes_on_the_results": {"notes": ["The conductivity would be 6% higher without four-phonon scattering, and 3% lower in the relaxation-time approximation.", "Our own correction for the longest sound waves, which phono3py's mesh samples poorly, gives 11% of the conductivity.", "A separate calculation of its harmonic spectrum, by frozen waves, found no imaginary mode at its own wavevectors."]}, "run_times": {"this_property": ["Drawing of randomly displaced supercells: 1 s on 4 vCPUs (AMD EPYC).", "r²SCAN single point, 112 runs (spin-polarised): from 11 s (18 atoms, 60 k-points) to 87 s (30 atoms, 108 k-points) on 16 vCPUs (AMD EPYC), summing to 54 min.", "phono3py and FourPhonon, phonon Boltzmann transport with three-phonon scattering and randomly sampled four-phonon processes, after a fit of force constants to given forces (6 atoms, 2,025 three-phonon q-points): 3.7 min on 16 vCPUs (Intel Xeon).", "Together these used 15 vCPU-hours."]}}